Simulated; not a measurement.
{"material": "Pm-3m SrHg(111) on R-3m HgIn(01-12)", "family": "joints between two conductors", "design": {"substrate": "HgIn", "film": "SrHg", "fit": 1}, "method": "One abrupt interface between two stoichiometric slabs in vacuum, at 0 K, with the film strained to the substrate. Indices are on the axes of each space group's standard setting. Each crystal was relaxed beforehand in r²SCAN+rVV10 in VASP. The learned potential PET-MAD ranked its faces and endings, and with D3 chose the arrangement, and but for magnetic metals and some other magnets set the film's thinning and inner displacements and each slab's far face, which DFT holds as they are. r²SCAN+rVV10 in our DFT code (PAW, 480 eV, dipole correction) relaxed up to 6 Å on each side of the interface, and the same atoms of each slab alone, for up to three pairs of endings. The values are those of the pair with the highest work of separation less the cost of its two cuts, which is the potential's less what the bare slabs gain in DFT.", "check_against_measurements": {"summary": "The works were compared with published values for 30 pairs. The 6 pairs of solid elements, whose values rest on estimated surface energies, were 0.27 J/m² off (root mean square), but the 24 of a metal on a carbide, nitride or boride, mostly measured as liquid drops and then raised by 28% (the median by which the solid metals' calculated surface energies exceed their liquids' measured surface tensions), were 1.3 J/m² too high on average, and their differences hardly beat predicting none (1.15 against 1.26 J/m²). The work functions of 41 faces, nearly all of elements, were 0.31 eV off, and 0.11 eV too low on average. Works between other compounds, and the distance, are unchecked. About a fifth of the library was added after this comparison: most of its magnets, ordered alloys and semimetals, every crystal of over 24 atoms, and those with Pr, Nd or a noble gas.", "properties": {"work of separation": {"bar": "missed, with an error in a change of 1.18 J/m², against a bar of 0.45 and 1.44 for predicting no change", "least_change_taken_as_resolved": "1.45 J/m²"}, "contact potential": {"bar": "missed, with an error in a change of 0.41 eV, against a bar of 0.30 and 0.82 for predicting no change", "least_change_taken_as_resolved": "0.45 eV"}}}, "warnings": ["Nothing tests how far the two crystals would react in time, or whether this interface could be grown. Other faces, endings or oxygen contents can give very different values."], "caution": "Some of these results are doubtful; see the notes after them.", "substrate": {"formula": "HgIn", "space_group": "R-3m", "lattice_lengths_A": [3.67, 3.67, 12.975], "face": "(01-12)", "cells_in_the_ending": 1, "outer_planes_before_relaxing": "HgIn, HgIn at 2.9 Å", "on_the_relaxed_bare_face": "each element's outermost atom lies at a depth of 0.0 Å for Hg and 0.4 Å for In", "bare_work_function_eV": 4.07}, "film": {"formula": "SrHg", "space_group": "Pm-3m", "lattice_lengths_A": [3.949, 3.949, 3.949], "face": "(111)", "cells_in_the_ending": 1, "outer_planes_before_relaxing": "Sr, Hg at 1.1 Å, Sr at 2.3 Å", "on_the_relaxed_bare_face": "each element's outermost atom lies at a depth of 0.0 Å for Sr and 1.2 Å for Hg", "note": "The lattice lengths are the unstrained crystal's, and the bare levels the strained film's.", "bare_work_function_eV": 2.53}, "fit": "4 cells of SrHg(111) on 6 of HgIn(01-12), with [1-21] along [01-1-1], in 106.0 Å² and 108 atoms; the film is strained by −0.4% and −1.4% in the plane and +0.7% along its normal", "values": {"work_of_separation_J_per_m2": 1.45, "shortest_distance_across_A": 2.91, "contact_potential_eV": -1.54}, "standard_errors": {}, "definitions": {"work_of_separation_J_per_m2": "The energy to part the interface into two relaxed slabs, with the film still strained.", "shortest_distance_across_A": "The shortest distance between an atom of the substrate and one of the film.", "contact_potential_eV": "The film's work function less the substrate's, on the bare faces that join."}, "search": ["the learned potential PET-MAD, with D3's dispersion, relaxed 32 placings of 2 pairs of endings, and has a work of separation of 1.51 J/m² for this one", "HgIn ends, before relaxing and in one cell of its face, in HgIn, HgIn at 2.9 Å", "SrHg ends, before relaxing and in one cell of its face, in Sr, Hg at 1.1 Å, Sr at 2.3 Å"], "other_endings": ["in the same DFT with SrHg ending in Hg, Sr at 1.1 Å, Hg at 2.3 Å, which ranks 0.11 J/m² behind: contact potential −1.03 eV and work of separation 1.34 J/m², with a bare work function of 3.04 eV for SrHg and Hg–In nearest across (its joined cell's furthest atom, of Hg, moved 2.22 Å; less sure, for a rearranged joined cell and a slab that may have changed form)"], "bonding": "shortest distance across 2.91 Å (Hg–Hg, the film's atom first); contacts within 1.17 times their covalent radii and 0.7 Å of both atoms' shortest: Hg–Hg 0.9 per nm² at 2.91 Å, Hg–In 2.8 per nm² at 3.01–3.16 Å, Sr–Hg 19.8 per nm² at 3.18–3.62 Å, Sr–In 12.3 per nm² at 3.43–3.72 Å", "structure": {"cell_A": [[0.0, 9.632, 0.0], [-11.01, 0.0, 0.0], [0.0, 0.0, 40.32]], "symbols": "Hg In Hg In Hg In Hg In Hg In Hg In Hg In Hg In Hg In Hg In Hg In Hg In Hg In Hg In Hg In Hg In Hg In Hg In Hg In Hg In Hg In Hg In Hg In Hg In Hg In Hg In Hg In Hg In Hg In Hg In Hg Sr Hg Sr Hg Sr Hg Sr Hg Sr Hg Sr Hg Sr Hg Sr Hg Sr Hg Sr Hg Sr Hg Sr Hg Sr Hg Sr Hg Sr Hg Sr Hg Sr Hg Sr Hg Sr Hg Sr Hg Sr Hg Sr Hg Sr Hg Sr", "substrate_atoms": 60, "positions_from_the_learned_potential_A": [[-7.33, 4.58, 7.13], [-5.49, 2.18, 7.45], [-5.52, 0.67, 10.09], [-7.35, 3.11, 10.17], [-7.34, 2.02, 12.93], [-5.5, 4.43, 12.93], [-5.95, 3.8, 15.9], [-6.26, 0.85, 15.55], [-7.33, 9.23, 19.4], [-4.02, 1.86, 17.43], [-7.33, 9.4, 7.13], [-5.49, 6.99, 7.45], [-5.52, 5.49, 10.09], [-7.35, 7.92, 10.17], [-7.34, 6.84, 12.93], [-5.5, 9.24, 12.93], [-5.88, 7.79, 17.14], [-7.9, 5.55, 17.23], [-7.43, 3.06, 19.53], [-4.66, 4.58, 18.89], [-3.66, 4.58, 7.13], [-1.82, 2.18, 7.45], [-1.85, 0.67, 10.09], [-3.68, 3.11, 10.17], [-3.67, 2.02, 12.93], [-1.84, 4.43, 12.93], [-2.11, 2.78, 15.36], [-3.38, 9.05, 15.65], [-4.59, 7.82, 19.78], [-2.19, 0.04, 19.14], [-3.66, 9.4, 7.13], [-1.82, 6.99, 7.45], [-1.85, 5.49, 10.09], [-3.68, 7.92, 10.17], [-3.67, 6.84, 12.93], [-1.84, 9.24, 12.93], [-1.2, 7.71, 17.34], [-4.04, 5.99, 15.71], [-2.0, 3.11, 20.04], [-1.89, 4.84, 17.42], [-11.0, 4.58, 7.13], [-9.16, 2.18, 7.45], [-9.19, 0.67, 10.09], [-0.01, 3.11, 10.17], [0.0, 2.02, 12.93], [-9.17, 4.43, 12.93], [-9.12, 3.27, 15.58], [-0.06, 0.08, 15.46], [-10.07, 7.79, 19.53], [-8.61, 1.1, 17.34], [-11.0, 9.4, 7.13], [-9.16, 6.99, 7.45], [-9.19, 5.49, 10.09], [-0.01, 7.92, 10.17], [0.0, 6.84, 12.93], [-9.17, 9.24, 12.93], [-8.51, 8.06, 15.68], [-10.63, 5.86, 15.63], [-0.35, 2.04, 17.71], [-10.17, 4.64, 19.07], [-4.65, 7.79, 33.19], [-7.4, 9.42, 32.32], [-4.65, 1.39, 31.16], [-4.65, 7.82, 29.93], [-7.41, 9.43, 28.88], [-4.65, 1.4, 27.7], [-4.65, 7.83, 26.56], [-7.41, 9.44, 25.5], [-4.68, 1.4, 24.26], [-4.63, 7.83, 23.17], [-7.41, 9.45, 22.32], [-4.81, 1.45, 20.77], [-10.16, 7.79, 33.19], [-1.9, 9.42, 32.32], [-10.16, 1.39, 31.16], [-10.16, 7.82, 29.93], [-1.9, 9.43, 28.88], [-10.16, 1.4, 27.7], [-10.16, 7.83, 26.56], [-1.89, 9.42, 25.44], [-10.13, 1.38, 24.2], [-10.16, 7.79, 23.11], [-1.88, 9.49, 22.13], [-10.08, 1.33, 20.64], [-7.4, 2.97, 33.19], [-10.16, 4.6, 32.32], [-7.41, 6.21, 31.16], [-7.4, 3.0, 29.93], [-10.16, 4.61, 28.88], [-7.41, 6.22, 27.7], [-7.41, 3.01, 26.56], [-10.15, 4.61, 25.43], [-7.41, 6.28, 24.24], [-7.41, 3.07, 23.15], [-10.2, 4.57, 22.08], [-7.36, 6.18, 20.64], [-1.9, 2.97, 33.19], [-4.65, 4.6, 32.32], [-1.9, 6.21, 31.16], [-1.9, 3.0, 29.93], [-4.65, 4.61, 28.88], [-1.9, 6.22, 27.7], [-1.9, 3.01, 26.56], [-4.66, 4.62, 25.42], [-1.89, 6.22, 24.22], [-1.91, 3.01, 23.22], [-4.61, 4.66, 22.06], [-1.86, 6.36, 20.61]], "relaxed_positions_A": [[-7.33, 4.58, 7.13], [-5.49, 2.18, 7.45], [-5.52, 0.67, 10.09], [-7.35, 3.11, 10.17], [-7.34, 2.02, 12.93], [-5.5, 4.43, 12.93], [-6.03, 3.7, 15.89], [-6.24, 0.75, 15.57], [-7.34, 9.28, 19.47], [-3.99, 1.9, 17.4], [-7.33, 9.4, 7.13], [-5.49, 6.99, 7.45], [-5.52, 5.49, 10.09], [-7.35, 7.92, 10.17], [-7.34, 6.84, 12.93], [-5.5, 9.24, 12.93], [-5.89, 7.73, 17.21], [-7.9, 5.5, 17.2], [-7.4, 3.09, 19.5], [-4.7, 4.61, 18.9], [-3.66, 4.58, 7.13], [-1.82, 2.18, 7.45], [-1.85, 0.67, 10.09], [-3.68, 3.11, 10.17], [-3.67, 2.02, 12.93], [-1.84, 4.43, 12.93], [-2.04, 2.68, 15.31], [-3.39, 9.0, 15.67], [-4.6, 7.86, 19.83], [-2.11, 0.01, 19.12], [-3.66, 9.4, 7.13], [-1.82, 6.99, 7.45], [-1.85, 5.49, 10.09], [-3.68, 7.92, 10.17], [-3.67, 6.84, 12.93], [-1.84, 9.24, 12.93], [-1.27, 7.6, 17.34], [-4.1, 5.92, 15.69], [-1.94, 3.09, 20.05], [-1.96, 4.74, 17.42], [-11.0, 4.58, 7.13], [-9.16, 2.18, 7.45], [-9.19, 0.67, 10.09], [-0.01, 3.11, 10.17], [0.0, 2.02, 12.93], [-9.17, 4.43, 12.93], [-9.21, 3.19, 15.54], [-0.08, -0.02, 15.47], [-10.1, 7.83, 19.51], [-8.57, 1.07, 17.33], [-11.0, 9.4, 7.13], [-9.16, 6.99, 7.45], [-9.19, 5.49, 10.09], [-0.01, 7.92, 10.17], [0.0, 6.84, 12.93], [-9.17, 9.24, 12.93], [-8.47, 8.04, 15.65], [-10.64, 5.84, 15.65], [-0.31, 2.03, 17.66], [-10.18, 4.65, 19.05], [-4.65, 7.84, 33.16], [-7.4, 9.47, 32.29], [-4.65, 1.45, 31.13], [-4.65, 7.87, 29.9], [-7.4, 9.48, 28.85], [-4.65, 1.46, 27.67], [-4.65, 7.88, 26.53], [-7.41, 9.49, 25.5], [-4.67, 1.42, 24.19], [-4.61, 7.86, 23.17], [-7.4, 9.5, 22.37], [-4.77, 1.45, 20.75], [-10.15, 7.84, 33.16], [-1.89, 9.47, 32.29], [-10.15, 1.45, 31.13], [-10.15, 7.87, 29.9], [-1.9, 9.48, 28.85], [-10.15, 1.46, 27.67], [-10.15, 7.88, 26.53], [-1.89, 9.47, 25.43], [-10.14, 1.42, 24.15], [-10.16, 7.84, 23.09], [-1.87, 9.55, 22.12], [-10.06, 1.35, 20.64], [-7.4, 3.03, 33.16], [-10.15, 4.65, 32.29], [-7.4, 6.26, 31.13], [-7.4, 3.06, 29.9], [-10.15, 4.66, 28.85], [-7.4, 6.27, 27.67], [-7.4, 3.06, 26.53], [-10.13, 4.66, 25.4], [-7.39, 6.32, 24.18], [-7.41, 3.09, 23.12], [-10.19, 4.64, 22.07], [-7.36, 6.2, 20.63], [-1.89, 3.03, 33.16], [-4.65, 4.65, 32.29], [-1.9, 6.26, 31.13], [-1.89, 3.06, 29.9], [-4.65, 4.66, 28.85], [-1.9, 6.27, 27.67], [-1.9, 3.06, 26.53], [-4.66, 4.66, 25.41], [-1.89, 6.25, 24.24], [-1.9, 3.06, 23.22], [-4.63, 4.69, 22.06], [-1.89, 6.34, 20.61]], "largest_force_eV_per_A": 0.025}, "notes_on_the_results": {"warnings": ["The joined cell has rearranged, moving an atom of Hg in HgIn by 3.0 Å, and another search could end elsewhere.", "The crystals have begun to react or mix, and the values include that. These atoms have lost at least half of their shortest bonds to their own crystal, and are bonded to the other: 1 Hg of HgIn (from In to Hg) and 1 Hg of HgIn (from In to Sr).", "In the joined cell, through much of the slab of HgIn, some distances between neighbours have changed by about 0.7 Å beyond any strain, so it may no longer have the structure that is named."]}, "run_times": ["structure search with the learned potential PET-MAD and D3 (108 atoms): 165 s on 16 vCPUs (Intel Xeon).", "r²SCAN+rVV10 relaxation of a slab in our DFT code, 3 runs (60 to 108 atoms): 103 to 401 s each on 16 vCPUs (Intel Xeon).", "r²SCAN+rVV10 single point of a slab in our DFT code, 2 runs (108 atoms): 186 to 201 s each on 60 vCPUs (AMD EPYC, Intel Xeon).", "r²SCAN+rVV10 single point of a slab in our DFT code (60 atoms): 101 s on 16 vCPUs (AMD EPYC).", "r²SCAN+rVV10 relaxation of a slab in our DFT code, 2 runs (48 atoms): 189 to 257 s each on 16 vCPUs (Intel Xeon).", "r²SCAN+rVV10 single point of a slab in our DFT code, 2 runs (48 atoms): 367 to 535 s each on 16 vCPUs (Intel Xeon)."]}